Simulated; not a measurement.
{"formula": "CaTiIrO6", "space_group": "P-31c", "property": "shifts of the vibrations at Γ with pressure", "method": {"name": "harmonic modes at Γ, from force constants by displacements in r²SCAN, in cells with 2% less and more volume, with the shape and atoms relaxed, in the same magnetic order", "program": "The DFT code, with our own scripts for the modes and their slopes", "known_error": "We haven't tested a magnet's slopes against measurement, but in 14 insulators without moments, half of 62 measured slopes, all under 10 cm⁻¹ per GPa, were met within 0.4."}, "notes": ["A Grüneisen parameter is −d ln ν/d ln V, and a slope is that times the frequency over the bulk modulus, both at zero pressure and 0 K.", "A line whose frequency is imaginary or zero is given no shift.", "In our tests, two codes' Grüneisen parameters differed by up to 0.15 for lines above 170 cm⁻¹, and mostly by up to 0.4 for those from 90 to 150, and none under 90 was compared. For a line near 90 cm⁻¹ that pressure softens fast, they were −5.9 and −4.4.", "Polar modes are taken at their transverse frequencies.", "The magnetic order lowers the symmetry, and so splits some lines. Their means are given.", "A negative frequency is an imaginary one.", "The values leave out spin–orbit coupling.", "The remaining notes are on the crystal's structure and ground state.", "With spin–orbit coupling a gap in r²SCAN is usually too narrow, so it needn't be nearer the real one than the gap without.", "The magnetic orders were compared without spin–orbit coupling, which is strong on Ir, and can change which is lowest.", "r²SCAN can choose the wrong magnetic order, or give one to a crystal that really has none."], "caution": "Some of these results are doubtful; see the notes after them.", "values": {"highest_mode_slope_cm-1_per_GPa": null, "highest_mode_gruneisen_parameter": null, "least_gruneisen_parameter_of_modes_from_50_cm-1": null, "modes": [{"frequency_cm-1": -56, "symmetry": "A2g", "allowed_in": "neither Raman nor infrared", "gruneisen_parameter": null, "slope_cm-1_per_GPa": null, "kinetic_energy_and_motion": "Ti 53%, Ir 46%"}, {"frequency_cm-1": -48, "symmetry": "A2u", "allowed_in": "infrared", "gruneisen_parameter": null, "slope_cm-1_per_GPa": null, "kinetic_energy_and_motion": "Ti 71%, Ir 27%"}, {"frequency_cm-1": 70, "symmetry": "Eg", "allowed_in": "Raman", "gruneisen_parameter": null, "slope_cm-1_per_GPa": null, "kinetic_energy_and_motion": "Ir 59%, O 26%"}, {"frequency_cm-1": 103, "symmetry": "A2g", "allowed_in": "neither Raman nor infrared", "gruneisen_parameter": null, "slope_cm-1_per_GPa": null, "kinetic_energy_and_motion": "Ir 36%, Ti 35%, O 29%"}, {"frequency_cm-1": 170, "symmetry": "Eu", "allowed_in": "infrared", "gruneisen_parameter": null, "slope_cm-1_per_GPa": null, "kinetic_energy_and_motion": "Ca 91%"}, {"frequency_cm-1": 183, "symmetry": "A2u", "allowed_in": "infrared", "gruneisen_parameter": null, "slope_cm-1_per_GPa": null, "kinetic_energy_and_motion": "O 51%, Ca 48%"}, {"frequency_cm-1": 185, "symmetry": "Eu", "allowed_in": "infrared", "gruneisen_parameter": null, "slope_cm-1_per_GPa": null, "kinetic_energy_and_motion": "O 51%, Ca 34%"}, {"frequency_cm-1": 198, "symmetry": "Eu", "allowed_in": "infrared", "gruneisen_parameter": null, "slope_cm-1_per_GPa": null, "kinetic_energy_and_motion": "Ca 57%, O 27%"}, {"frequency_cm-1": 212, "symmetry": "Eg", "allowed_in": "Raman", "gruneisen_parameter": null, "slope_cm-1_per_GPa": null, "kinetic_energy_and_motion": "O 67%, Ti 32%"}, {"frequency_cm-1": 241, "symmetry": "Eu", "allowed_in": "infrared", "gruneisen_parameter": null, "slope_cm-1_per_GPa": null, "kinetic_energy_and_motion": "O 65%, Ti 33%"}, {"frequency_cm-1": 247, "symmetry": "Eg", "allowed_in": "Raman", "gruneisen_parameter": null, "slope_cm-1_per_GPa": null, "kinetic_energy_and_motion": "O 71%, Ti 28%"}, {"frequency_cm-1": 266, "symmetry": "A2g", "allowed_in": "neither Raman nor infrared", "gruneisen_parameter": null, "slope_cm-1_per_GPa": null, "kinetic_energy_and_motion": "O 91%"}, {"frequency_cm-1": 269, "symmetry": "A1u", "allowed_in": "neither Raman nor infrared", "gruneisen_parameter": null, "slope_cm-1_per_GPa": null, "kinetic_energy_and_motion": "Ca 97%"}, {"frequency_cm-1": 277, "symmetry": "A2u", "allowed_in": "infrared", "gruneisen_parameter": null, "slope_cm-1_per_GPa": null, "kinetic_energy_and_motion": "O 47%, Ca 40%"}, {"frequency_cm-1": 301, "symmetry": "A1u", "allowed_in": "neither Raman nor infrared", "gruneisen_parameter": null, "slope_cm-1_per_GPa": null, "kinetic_energy_and_motion": "O 99%"}, {"frequency_cm-1": 311, "symmetry": "Eu", "allowed_in": "infrared", "gruneisen_parameter": null, "slope_cm-1_per_GPa": null, "kinetic_energy_and_motion": "O 44%, Ir 26%, Ti 25%"}, {"frequency_cm-1": 313, "symmetry": "Eg", "allowed_in": "Raman", "gruneisen_parameter": null, "slope_cm-1_per_GPa": null, "kinetic_energy_and_motion": "O 51%, Ir 28%, Ti 20%"}, {"frequency_cm-1": 321, "symmetry": "A1g", "allowed_in": "Raman", "gruneisen_parameter": null, "slope_cm-1_per_GPa": null, "kinetic_energy_and_motion": "O 100%"}, {"frequency_cm-1": 399, "symmetry": "Eu", "allowed_in": "infrared", "gruneisen_parameter": null, "slope_cm-1_per_GPa": null, "kinetic_energy_and_motion": "O 93%"}, {"frequency_cm-1": 408, "symmetry": "Eg", "allowed_in": "Raman", "gruneisen_parameter": null, "slope_cm-1_per_GPa": null, "kinetic_energy_and_motion": "O 96%"}, {"frequency_cm-1": 429, "symmetry": "A2g", "allowed_in": "neither Raman nor infrared", "gruneisen_parameter": null, "slope_cm-1_per_GPa": null, "kinetic_energy_and_motion": "O 97%; stretches Ti–O"}, {"frequency_cm-1": 430, "symmetry": "A2u", "allowed_in": "infrared", "gruneisen_parameter": null, "slope_cm-1_per_GPa": null, "kinetic_energy_and_motion": "O 94%; stretches Ti–O"}, {"frequency_cm-1": 473, "symmetry": "Eu", "allowed_in": "infrared", "gruneisen_parameter": null, "slope_cm-1_per_GPa": null, "kinetic_energy_and_motion": "O 99%; stretches Ti–O"}, {"frequency_cm-1": 473, "symmetry": "Eg", "allowed_in": "Raman", "gruneisen_parameter": null, "slope_cm-1_per_GPa": null, "kinetic_energy_and_motion": "O 100%; stretches Ti–O"}, {"frequency_cm-1": 577, "symmetry": "Eu", "allowed_in": "infrared", "gruneisen_parameter": null, "slope_cm-1_per_GPa": null, "kinetic_energy_and_motion": "O 97%; stretches Ir–O"}, {"frequency_cm-1": 582, "symmetry": "Eg", "allowed_in": "Raman", "gruneisen_parameter": null, "slope_cm-1_per_GPa": null, "kinetic_energy_and_motion": "O 97%; stretches Ir–O"}, {"frequency_cm-1": 608, "symmetry": "A2u", "allowed_in": "infrared", "gruneisen_parameter": null, "slope_cm-1_per_GPa": null, "kinetic_energy_and_motion": "O 81%; stretches Ir–O"}, {"frequency_cm-1": 627, "symmetry": "Eu", "allowed_in": "infrared", "gruneisen_parameter": null, "slope_cm-1_per_GPa": null, "kinetic_energy_and_motion": "O 91%; stretches Ir–O"}, {"frequency_cm-1": 636, "symmetry": "Eg", "allowed_in": "Raman", "gruneisen_parameter": null, "slope_cm-1_per_GPa": null, "kinetic_energy_and_motion": "O 91%; stretches Ir–O"}, {"frequency_cm-1": 645, "symmetry": "A1g", "allowed_in": "Raman", "gruneisen_parameter": null, "slope_cm-1_per_GPa": null, "kinetic_energy_and_motion": "O 100%; stretches Ti–O"}, {"frequency_cm-1": 648, "symmetry": "A1u", "allowed_in": "neither Raman nor infrared", "gruneisen_parameter": null, "slope_cm-1_per_GPa": null, "kinetic_energy_and_motion": "O 98%; stretches Ti–O"}, {"frequency_cm-1": 696, "symmetry": "A2g", "allowed_in": "neither Raman nor infrared", "gruneisen_parameter": null, "slope_cm-1_per_GPa": null, "kinetic_energy_and_motion": "O 82%; stretches Ir–O"}, {"frequency_cm-1": 708, "symmetry": "A1u", "allowed_in": "neither Raman nor infrared", "gruneisen_parameter": null, "slope_cm-1_per_GPa": null, "kinetic_energy_and_motion": "O 99%; stretches Ir–O"}, {"frequency_cm-1": 712, "symmetry": "A1g", "allowed_in": "Raman", "gruneisen_parameter": null, "slope_cm-1_per_GPa": null, "kinetic_energy_and_motion": "O 100%; stretches Ir–O"}], "bulk_modulus_GPa": 103, "percent_change_of_axes_for_1_percent_of_volume": {"a": 0.15, "c": 0.7}}, "structure": {"cell": {"a": 5.121, "c": 10.014}, "sites": [["Ca", "2b", 0, 0, 0], ["Ti", "2c", "1/3", "2/3", 0.25], ["Ir", "2d", "2/3", "1/3", 0.25], ["O", "12i", 0.0049, 0.3695, 0.6443]], "relaxed_in": "r²SCAN", "starting_structure": "a calculated one from the Alexandria database"}, "ground_state": {"method": "r²SCAN", "program": "dft", "energy_above_hull_meV_per_atom": 39, "magnetic_order": "antiferromagnetic", "kind_of_order_is_decided_in_this_method": false}, "notes_on_the_results": {"notes": ["An imaginary frequency means that in r²SCAN the crystal would distort along that vibration. Moving the atoms along the vibration at 56i cm⁻¹ would lower the space group to P-3.", "No shift counts as a value, since the structure is unstable as calculated.", "Its harmonic spectrum, by frozen waves, has a mode of 56i cm⁻¹ at Γ, so the crystal may distort at 0 K, and all of this is for the undistorted structure.", "The remaining notes are on the crystal's structure and ground state.", "The magnetic order is undecided, since the states that were compared may fill their orbitals differently.", "The ground state's band edges weren't searched for again with spin–orbit coupling, so its gap with that may be too wide.", "Without a U, the gap in r²SCAN of a compound with moments on an open d shell can be several times too narrow."]}, "run_times": {"this_property": ["r²SCAN relaxation in a fixed cell, 7 runs (36 atoms, 90 k-points, spin-polarised): from 33 s (2 steps) to 96 s (6 steps) on 16 vCPUs, summing to 6.0 min.", "r²SCAN finite-difference Γ-point phonons with their ground state, 3 runs (36 atoms, 54 k-points, spin-polarised): 26 to 50 min each on 16 vCPUs (Intel Xeon), summing to 1.7 h.", "Together these used 29 vCPU-hours."]}}